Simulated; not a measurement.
{"formula": "LuNiGe2", "space_group": "Immm", "property": "orbital make-up of the electronic states", "method": {"name": "r²SCAN, with Löwdin's projections of the states", "program": "our DFT code", "known_error": "In our tests on 61 crystals, our DFT code and VASP agreed within 0.05 eV on a centre and 1 point on a share nine times in ten, but another choice of orbitals often changes a share by 10 to 60% of itself, and typically moves a centre by 0.1 eV, or by 0.3 for an early metal's d and 0.7 for a metal's p."}, "notes": ["Our DFT code projects the states on free atoms' orbitals, made orthogonal by Löwdin's method, and our own script averages over energy, so counts and shares are approximate.", "A shell's centre is the mean energy of the middle 80% of its filled states, over all its element's atoms, and its marks are the means around their 10% and 90% points. Its count includes its share of the bonds, so a formally empty shell has one too.", "Energies are from the Fermi level, and states are counted down to −12 eV, or −17 for Lu 5d, Ge 4s and Ge 4p. A shell may have gaps between its marks, so its centre is a mean and needn't be a level. Weight in a distant band can pull a mark far out, and the centre too.", "Densities of states are of both spins, and are converged to about 5%, except beside narrow peaks and in dips. Those at the Fermi level are averaged over about 0.1 eV, so beside a steep edge they take in its tail.", "The rest of the states lies in shells that aren't named, such as most elements' outer s, or in no orbital, as between the atoms. Most metals' empty p shells aren't projected on, so their neighbours' counts and shares take in part of that weight.", "The d shell of Lu is wide enough to take in part of the neighbours' states, so its weight in the filled states and at the Fermi level can be too high.", "r²SCAN puts Lu's filled 4f levels too high, so their centre is too shallow.", "These states are calculated without spin–orbit coupling, which would split Lu 4f."], "caution": "The crystal's structure or ground state is in some doubt; see the notes after the results.", "values": {"filled_shells": {"Lu 5d": {"electrons_per_atom": 2.3, "centre_eV": -3.42, "lower_mark_eV": -9.4, "upper_mark_eV": -0.7}, "Lu 4f": {"electrons_per_atom": 14.0, "centre_eV": -5.26, "lower_mark_eV": -5.5, "upper_mark_eV": -5.0}, "Ni 3d": {"electrons_per_atom": 8.9, "centre_eV": -2.56, "lower_mark_eV": -4.0, "upper_mark_eV": -1.4}, "Ge 4s": {"electrons_per_atom": 1.4, "centre_eV": -9.17, "lower_mark_eV": -11.6, "upper_mark_eV": -4.0}, "Ge 4p": {"electrons_per_atom": 2.9, "centre_eV": -3.71, "lower_mark_eV": -7.7, "upper_mark_eV": -1.2}}, "states_at_the_fermi_level_per_eV_per_atom": 0.34, "mean_states_per_eV_per_atom_in_ranges_from_the_fermi_level": {"−1.5 to 0 eV": 0.45, "−0.3 to 0 eV": 0.3, "0 to 0.3 eV": 0.32, "0 to 1.5 eV": 0.33}, "shares_at_the_fermi_level_percent": {"Lu 5d": 32, "Ge 4p": 31, "Ni 3d": 26, "Ge 4s": 5, "the rest": 6}, "states_at_the_fermi_level_per_eV_per_atom_of_its_element": {"Lu 5d": 0.43, "Lu 4f": 0.002, "Ni 3d": 0.34, "Ge 4s": 0.034, "Ge 4p": 0.21}}, "structure": {"cell": {"a": 4.08, "b": 8.38, "c": 15.749}, "sites": [["Lu", "4g", 0, 0.2406, 0], ["Lu", "4i", 0, 0, 0.2033], ["Ni", "8l", 0, 0.25, 0.3526], ["Ge", "4i", 0, 0, 0.4212], ["Ge", "4j", 0.5, 0, 0.077], ["Ge", "8l", 0, 0.3415, 0.1978]], "relaxed_in": "r²SCAN", "starting_structure": "a measured one from the Crystallography Open Database"}, "ground_state": {"method": "r²SCAN", "program": "our DFT code", "energy_above_hull_meV_per_atom": 0, "magnetic_order": "none"}, "notes_on_the_results": {"notes": ["Within 1.5 eV of the Fermi level the density of states, per eV and atom and averaged over about 0.1 eV, is highest (0.83) at −1.30 eV. Within 1.5 eV of the Fermi level it is lowest (0.25) at +0.60 eV.", "The remaining notes are on the crystal's structure and ground state.", "Learned potentials relaxed some other structures of this formula and put them higher, and DFT didn't calculate them, so one may still be lower."]}, "run_times": {"this_property": ["Our DFT code, r²SCAN single point with density of states (16 atoms, 9×9×9 k-mesh, 17×17×17 k-mesh for the density of states): 3.3 min on 16 vCPUs (AMD EPYC)."]}}